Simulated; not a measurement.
{"formula": "Ag2InBSe4", "space_group": "I-4", "property": "pair of antisites", "of": {"defect": "B and In on each other's sites", "charge": 0}, "method": {"name": "r²SCAN supercell, relaxed in a fixed cell", "program": "dft", "known_error": "It wasn't checked against measurement; in our tests larger cells changed it by up to 0.52 eV, and may change it by more where the two atoms aren't neighbours or leave their sites."}, "notes": ["Two nearby atoms of unlike elements, from among Ag, B and In, were exchanged in a supercell of 64 atoms that repeats every 11.9 Å, and all atoms were relaxed in the fixed cell.", "Only the neutral defect was calculated, though in a crystal with a gap a charged one may cost less.", "An element's sites are numbered in the order in which the structure lists them.", "The remaining notes are on the crystal's structure and ground state.", "r²SCAN puts Cu's and Ag's filled d levels too high, so such a compound's gap is typically 0.6 to 1.1 eV too narrow, and can close."], "structure": {"cell": {"a": 5.929, "c": 10.691}, "sites": [["Ag", "2a", 0, 0, 0], ["Ag", "2c", 0, 0.5, 0.25], ["In", "2b", 0, 0, 0.5], ["B", "2d", 0, 0.5, 0.75], ["Se", "8g", 0.2073, 0.2938, 0.8573]], "relaxed_in": "r²SCAN", "starting_structure": "a calculated one, made by putting other elements into a structure from the Materials Project or the Crystallography Open Database and relaxing it with the learned potential PET-OMat"}, "values": {"energy_to_exchange_two_nearby_atoms_eV": 0.74}, "ground_state": {"method": "r²SCAN", "program": "dft", "energy_above_hull_meV_per_atom": 32, "magnetic_order": "none"}, "notes_on_the_results": {"notes": ["The cheapest pair is B–In (3.99 Å), whose exchange takes 0.74 eV.", "The mean distance to the atoms that were nearest to each site goes from 2.08 to 2.58 Å with In on B's site (4 Se) and from 2.61 to 2.13 Å with B on In's site (4 Se). The distances that shorten by 0.4 Å or more, to under 3.6 Å, are 3 B–Se from 2.61 to 2.11 Å, 1 B–Se from 2.61 to 2.17 Å, 1 Ag–Ag from 3.99 to 3.21 Å, 2 Ag–Ag from 3.99 to 3.44 Å, 2 Se–Se from 4.28 to 3.39 Å, 3 Se–Se from 4.27 to 3.49 Å and 1 more, which may include new bonds. In all, 2 Se move by 0.6 to 0.7 Å.", "The crystal's gap in r²SCAN is 0.94 eV, and the swap leaves no level deep in it, and no free electrons or holes.", "A learned potential (PET-OMat) gave DFT its first guesses, and found no other low minimum by pushing the atoms around this pair, leaving aside any in which it goes back. Also relaxed: Ag1–In (4.19 Å), 0.27 eV higher; Ag2–In (3.99 Å), 0.56 eV higher. Further pairs were relaxed only with that potential, which puts Ag1–B (3.99 Å) and Ag2–B (4.19 Å) higher, though it can misrank them."]}, "run_times": {"this_property": ["The learned potential PET-OMat, relaxations of a supercell with an antisite pair (64 atoms, 5 defect positions): 82 s on 16 vCPUs (AMD EPYC).", "r²SCAN relaxation in a fixed cell, 4 runs (64 atoms, 2×2×2 k-mesh): from 64 s (6 steps) to 84 s (9 steps) on 16 vCPUs (AMD EPYC), summing to 4.9 min.", "r²SCAN single point, 8 runs (64 atoms): from 64 s (2×2×2 k-mesh, spin-polarised) to 1.8 min (32 k-points) on 16 vCPUs (AMD EPYC), summing to 11 min.", "r²SCAN single point (8 atoms, 4×4×4 k-mesh): 7 s on 4 vCPUs (AMD EPYC).", "Together these used 4.6 vCPU-hours.", "Its runs, timed or not, include those on the perfect crystal."]}}